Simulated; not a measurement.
{"formula": "K3AuSe13", "space_group": "P2/c", "property": "orbital make-up of the electronic states", "method": {"name": "r²SCAN+rVV10, with Löwdin's projections of the states", "program": "our DFT code", "known_error": "In our tests on 61 crystals, our DFT code and VASP agreed within 0.05 eV on a centre and 1 point on a share nine times in ten, but another choice of orbitals often changes a share by 10 to 60% of itself, and typically moves a centre by 0.1 eV, or by 0.3 for an early metal's d and 0.7 for a metal's p."}, "notes": ["Our DFT code projects the states on free atoms' orbitals, made orthogonal by Löwdin's method, and our own script averages over energy, so counts and shares are approximate.", "A shell's centre is the mean energy of the middle 80% of its filled states, over all its element's atoms, and its marks are the means around their 10% and 90% points. Its count includes its share of the bonds, so a formally empty shell has one too.", "Energies are from the valence-band top, and states are counted down to −12 eV, or −17 for K 3p and Se 4p. A shell may have gaps between its marks, so its centre is a mean and needn't be a level. Weight in a distant band can pull a mark far out, and the centre too.", "The shares of the highest filled and the lowest empty state are means over any states that are degenerate with them. Those within 0.3 eV can differ, since a flatter band nearby can outweigh that state.", "The rest of the states lies in shells that aren't named, such as most elements' outer s, or in no orbital, as between the atoms. Most metals' empty p shells aren't projected on, so their neighbours' counts and shares take in part of that weight.", "These states are calculated without spin–orbit coupling, which would split Au 5d and Se 4p."], "caution": "The crystal's structure or ground state is in some doubt; see the notes after the results.", "values": {"filled_shells": {"K 3p": {"electrons_per_atom": 6.0, "centre_eV": -13.5, "lower_mark_eV": -13.7, "upper_mark_eV": -13.2}, "Au 5d": {"electrons_per_atom": 9.4, "centre_eV": -4.53, "lower_mark_eV": -6.1, "upper_mark_eV": -2.7}, "Se 4p": {"electrons_per_atom": 4.3, "centre_eV": -2.91, "lower_mark_eV": -6.8, "upper_mark_eV": -0.7}}, "shares_within_0.3_eV_of_the_valence_band_top_percent": {"Se 4p": 96, "Au 5d": 1, "the rest": 4}, "shares_within_0.3_eV_of_the_conduction_band_bottom_percent": {"Se 4p": 77, "Au 5d": 14, "the rest": 9}, "shares_of_the_highest_filled_state_percent": {"Se 4p": 97, "the rest": 3}, "shares_of_the_lowest_empty_state_percent": {"Se 4p": 78, "Au 5d": 9, "the rest": 13}}, "structure": {"cell": {"a": 14.869, "b": 4.859, "c": 13.544, "beta": 94.07}, "sites": [["K", "2e", 0, 0.3277, 0.25], ["K", "4g", 0.2778, 0.299, 0.1615], ["Au", "2b", 0.5, 0.5, 0], ["Se", "2f", 0.5, 0.9052, 0.25], ["Se", "4g", 0.0684, 0.1737, 0.5834], ["Se", "4g", 0.1447, 0.422, 0.4638], ["Se", "4g", 0.1517, 0.1959, 0.7377], ["Se", "4g", 0.2648, 0.1307, 0.4198], ["Se", "4g", 0.3786, 0.1881, 0.5489], ["Se", "4g", 0.4113, 0.3889, 0.8411]], "relaxed_in": "r²SCAN+rVV10", "starting_structure": "a measured one from the Crystallography Open Database"}, "ground_state": {"method": "r²SCAN+rVV10", "program": "our DFT code", "energy_above_hull_meV_per_atom": 0, "magnetic_order": "none"}, "notes_on_the_results": {"notes": ["The highest energy at which K 3p holds most of the states is −13.34 eV, with no empty range between that and the next filled states.", "The remaining notes are on the crystal's structure and ground state.", "At its size, the gap in r²SCAN+rVV10 is typically 20 to 40% too narrow, by our tests, and can be under half the real one."]}, "run_times": {"this_property": ["Our DFT code, r²SCAN+rVV10 single point with density of states (34 atoms, 54 k-points, 192-point k-mesh for the density of states): 3.5 min on 16 vCPUs (AMD EPYC)."]}}